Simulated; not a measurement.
{"formula": "LiLaP4O12", "space_group": "C2/c", "property": "Bader charges", "method": {"name": "r²SCAN, with Bader's analysis of the density", "program": "our DFT code", "known_error": "In our tests on over 100 crystals, our DFT code's and VASP's mean charges of an element differed by 0.01 e in the median, and by about 0.3 e at most, in perchlorates, where our DFT code's match a calculation with all the electrons."}, "notes": ["Sites are numbered by element in the order of the structure's list, and are given only where an element's atoms differ by 0.05 e or more.", "A Bader charge is not an oxidation state: in a salt it's usually smaller, and in an alloy it also counts how the atoms share the space.", "Our own script averages the atoms' charges, and gives any maximum of the density on a bond between two like atoms of a non-metal or metalloid to those atoms.", "The remaining notes are on the crystal's structure and ground state.", "The gap in r²SCAN is typically 20 to 30% too narrow, by our tests."], "values": {"mean_charges_e": {"Li": 0.91, "La": 2.38, "P": 3.88, "O": -1.57}, "charges_of_unlike_sites_e": {"O1": -1.57, "O2": -1.56, "O3": -1.54, "O4": -1.53, "O5": -1.61, "O6": -1.6}, "mean_basin_volumes_Å3": {"Li": 3.1, "La": 18.2, "P": 2.8, "O": 16.5}}, "structure": {"cell": {"a": 16.601, "b": 7.11, "c": 9.929, "beta": 126.52}, "sites": [["Li", "4e", 0, 0.1987, 0.25], ["La", "4e", 0, 0.6968, 0.25], ["P", "8f", 0.1389, 0.0618, 0.1658], ["P", "8f", 0.15, 0.3353, 0.5965], ["O", "8f", 0.0657, 0.0089, 0.2012], ["O", "8f", 0.076, 0.3926, 0.4177], ["O", "8f", 0.115, 0.2237, 0.0529], ["O", "8f", 0.1312, 0.3834, 0.7211], ["O", "8f", 0.1622, 0.1121, 0.5927], ["O", "8f", 0.2431, 0.093, 0.346]], "relaxed_in": "r²SCAN", "starting_structure": "a measured one from the Crystallography Open Database"}, "ground_state": {"method": "r²SCAN", "program": "our DFT code", "energy_above_hull_meV_per_atom": 0, "magnetic_order": "none"}, "run_times": {"this_property": ["Our DFT code, r²SCAN single point with Bader charges (36 atoms, 96 k-points): 26 s on 16 vCPUs (AMD EPYC)."]}}